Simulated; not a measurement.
{"formula": "SrCuScTe2Se", "space_group": "Cmcm", "property": "electronic permittivity and Born charges", "method": {"name": "HSE06 perturbation theory, with the ions held, on the structure from r²SCAN+rVV10", "program": "dft", "known_error": "In our tests of HSE06 on 19 crystals without moments, the electronic permittivity was typically 2% from the measured one, and at worst 35% too low."}, "notes": ["The structure's stability wasn't tested in HSE06.", "The values leave out spin–orbit coupling.", "The remaining notes are on the crystal's structure and ground state.", "r²SCAN+rVV10 puts Cu's and Ag's filled d levels too high, so such a compound's gap is typically 0.6 to 1.1 eV too narrow, and can close.", "With spin–orbit coupling a gap in r²SCAN+rVV10 is usually too narrow, so it needn't be nearer the real one than the gap without."], "caution": "Some of these results are doubtful; see the notes after them.", "values": {"electronic_permittivity": null, "refractive_index": null, "principal_refractive_indices": null, "birefringence": null, "reflectance_below_the_gap": null, "electronic_polarisability_Å3_per_formula_unit": null, "electronic_permittivity_tensor": null, "born_charges_e": null}, "structure": {"cell": {"a": 4.16, "b": 14.126, "c": 10.426}, "sites": [["Sr", "4c", 0, 0.2655, 0.25], ["Cu", "4c", 0, 0.5246, 0.25], ["Sc", "4a", 0, 0, 0], ["Te", "8f", 0, 0.3602, 0.5564], ["Se", "4c", 0, 0.9318, 0.25]], "relaxed_in": "r²SCAN+rVV10", "starting_structure": "a calculated one from the Open Quantum Materials Database"}, "ground_state": {"method": "r²SCAN+rVV10", "program": "dft", "energy_above_hull_meV_per_atom": 16, "magnetic_order": "none"}, "notes_on_the_results": {"notes": ["Those differ slightly, which adds to the error of any difference between the runs, and can by itself fail a check.", "The numbers that follow are only as calculated, and are too unsure to count as results. The response to a field didn't converge with the k-points of our usual mesh, and no finer one was run.", "Electronic permittivity ε∞, with the ions held: 8.60 along a, 7.84 along b and 8.24 along c, with a mean of 8.23. Well below the gap and above the vibrations, the mean gives a refractive index of 2.868, and the birefringence is 0.133.", "Born charges in e, as means over directions: Sr +2.86 (principal values +2.38, +2.73 and +3.46), Cu +0.55, Sc +3.87 (principal values +2.52, +4.38 and +4.71), Te −2.39 (principal values −2.86, −2.48 and −1.84), Se −2.49 (principal values −3.50, −2.01 and −1.95).", "Where the gap without exact exchange is narrow or closed, as it is here, HSE06's electronic permittivity can be far off."]}, "run_times": {"this_property": ["HSE06 single point (12 atoms, 48 k-points): 17 s on 16 vCPUs (AMD EPYC).", "HSE06 DFPT permittivity and Born charges with their ground state (12 atoms, 48 k-points): 42 min on 32 vCPUs (Intel Xeon).", "r²SCAN DFPT permittivity and Born charges with their ground state (12 atoms, 48 k-points): 84 s on 16 vCPUs (AMD EPYC).", "r²SCAN DFPT permittivity and Born charges with their ground state (12 atoms, 96 k-points, 324-point k-mesh for the density and further k-points of its own for the field's response): 4.2 min on 16 vCPUs (AMD EPYC).", "Together these used 24 vCPU-hours."]}}